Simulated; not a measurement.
{"formula": "BiMgPaO6", "space_group": "P312", "property": "effective masses", "method": {"name": "r²SCAN without spin–orbit coupling or phonons, as the bare bands' conductivity masses, averaged over each edge's carriers at 300 K", "program": "The DFT code and BoltzTraP2 26.3.1", "known_error": "We have no test on f bands, whose masses depend strongly on the functional."}, "notes": ["A carrier's mass is the harmonic mean over directions.", "The distance to the next band is the least at one k-point, among the states within 0.1 eV of the edge.", "In reality an actinide's 5f bands are much changed by spin–orbit coupling and by correlation, which are left out, so the figures for any edge that is made of them are only a rough guide.", "Coordinates of k are in the reciprocal axes of the conventional cell.", "The remaining notes are on the crystal's structure and ground state.", "Few compounds of Pa have been made, so a missing competing phase is likelier than usual.", "Where empty 5f levels set the gap, that in r²SCAN can be far narrower than a hybrid functional's, and we haven't tested it against measurement."], "values": {"electron_mass_mₑ": 2.1, "electron_masses_by_direction_mₑ": {"in the ab plane": 3.8, "along c": 1.1}, "electron_density_of_states_mass_mₑ": 2.1, "effective_density_of_conduction_states_at_300_K_per_cm3": 7.8e+19, "conduction_bottom_at": "Γ", "distance_to_the_next_conduction_band_eV": 1.2, "hole_mass_mₑ": 2.0, "hole_masses_by_direction_mₑ": {"in the ab plane": 2.3, "along c": 1.6}, "hole_density_of_states_mass_mₑ": 7.5, "effective_density_of_valence_states_at_300_K_per_cm3": 5.1e+20, "valence_top_at": "near k = (0.14, 0.14, 0.06)", "distance_to_the_next_valence_band_eV": 0.21}, "structure": {"cell": {"a": 5.302, "c": 4.839}, "sites": [["Bi", "1a", 0, 0, 0], ["Mg", "1c", "1/3", "2/3", 0], ["Pa", "1f", "2/3", "1/3", 0.5], ["O", "6l", 0.0052, 0.3341, 0.7627]], "relaxed_in": "r²SCAN", "starting_structure": "a calculated one from the Alexandria database"}, "ground_state": {"method": "r²SCAN", "program": "dft", "energy_above_hull_meV_per_atom": 69, "magnetic_order": "none"}, "notes_on_the_results": {"notes": ["The valence band comes within 0.02 eV of its top at a point near k = (0.25, 0, 0) too."]}, "run_times": {"this_property": ["r²SCAN single point with band energies, 3 runs (9 atoms, 96 k-points): from 8 s (bands at 1 k-point) to 17 s (bands at 143 k-points) on 4 vCPUs (Intel Xeon), summing to 37 s.", "r²SCAN single point with band energies, 3 runs (9 atoms, 96 k-points): from 4 s to 18 s (both of those: bands at 320 k-points) on 16 vCPUs, summing to 31 s.", "BoltzTraP2, band interpolation and Boltzmann transport (9 atoms, 4 bands, 405 irreducible k-points): 10 s on 4 vCPUs (AMD EPYC).", "Together these used 11 vCPU-minutes."]}}